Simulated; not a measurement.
{"formula": "Sr6CdSn(BO3)6", "space_group": "R-3", "property": "electronic permittivity and Born charges", "method": {"name": "HSE06 perturbation theory, with the ions held, on the structure from r²SCAN", "program": "dft", "known_error": "In our tests of HSE06 on 19 crystals without moments, the electronic permittivity was typically 2% from the measured one, and at worst 35% too low."}, "notes": ["The indices and the reflectance, at normal incidence, hold well below the gap and above the vibrations, and the polarisability is by Clausius and Mossotti's relation. A single permittivity is a mean over directions, and the single index and the reflectance follow from the mean electronic permittivity. The principal indices are listed lowest first, and the birefringence is their spread.", "Tensors have x along a and y in the plane of a and b, and a Born tensor is that of the atom at its site's listed position, with a row for each direction of the field. An element's sites are numbered in the structure's order.", "The structure's stability wasn't tested in HSE06.", "The values leave out spin–orbit coupling.", "The remaining notes are on the crystal's structure and ground state.", "The gap in r²SCAN is typically 20 to 30% too narrow, by our tests."], "values": {"electronic_permittivity": 2.99, "refractive_index": 1.73, "principal_refractive_indices": [1.721, 1.721, 1.741], "birefringence": 0.02, "reflectance_below_the_gap": 0.071, "electronic_polarisability_Å3_per_formula_unit": 37.9, "electronic_permittivity_tensor": [[2.96, 0, 0], [0, 2.96, 0], [0, 0, 3.03]], "born_charges_e": [{"site": "Sr", "mean": 2.52, "tensor": [[2.58, 0.22, 0.11], [0.17, 2.56, 0.03], [0.15, -0.05, 2.41]]}, {"site": "Cd", "mean": 2.38, "tensor": [[2.19, -0.12, 0], [0.12, 2.19, 0], [0, 0, 2.76]]}, {"site": "Sn", "mean": 4.04, "tensor": [[3.89, -0.07, 0], [0.07, 3.89, 0], [0, 0, 4.34]]}, {"site": "B", "mean": 2.06, "tensor": [[2.18, -0.77, -0.15], [-0.83, 1.39, -0.68], [-0.4, -0.42, 2.61]]}, {"site": "O1", "mean": -1.89, "tensor": [[-2.11, 0.43, -0.25], [0.58, -1.85, 0.35], [-0.23, 0.26, -1.71]]}, {"site": "O2", "mean": -1.86, "tensor": [[-1.94, -0.17, -0.2], [-0.22, -1.75, -0.18], [-0.29, -0.21, -1.89]]}, {"site": "O3", "mean": -1.9, "tensor": [[-1.47, 0.12, -0.07], [0.06, -1.61, 0.59], [0.02, 0.48, -2.61]]}]}, "structure": {"cell": {"a": 12.254, "c": 9.199}, "sites": [["Sr", "18f", 0.0324, 0.4661, 0.3078], ["Cd", "3a", 0, 0, 0], ["Sn", "3b", 0, 0, 0.5], ["B", "18f", 0.0573, 0.1916, 0.2392], ["O", "18f", 0.0105, 0.264, 0.1868], ["O", "18f", 0.0285, 0.8677, 0.1591], ["O", "18f", 0.0371, 0.1591, 0.3874]], "relaxed_in": "r²SCAN", "starting_structure": "a calculated one from the Materials Cloud three-dimensional crystals database, as copied in the data set Massive Atomic Diversity"}, "ground_state": {"method": "r²SCAN", "program": "dft", "energy_above_hull_meV_per_atom": 0, "magnetic_order": "none"}, "run_times": {"this_property": ["HSE06 single point (32 atoms, 2×2×2 k-mesh): 7 s on 16 vCPUs (AMD EPYC).", "HSE06 DFPT permittivity and Born charges with their ground state (32 atoms, 2×2×2 k-mesh, further k-points of its own for the field's response): 1.9 min on 16 vCPUs (Intel Xeon).", "Together these used 32 vCPU-minutes."]}}